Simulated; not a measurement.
{"formula": "BaTa(PO4)2", "space_group": "C2/m", "property": "barrier to an ion's migration", "of": {"ion": "Ba", "charge": 2, "mechanism": "vacancy", "path": "the easiest"}, "method": {"name": "HSE06 in a supercell, on paths from nudged elastic bands in the learned potential PET-OMat", "program": "The DFT code, with UPET 0.3.1 and ASE 3.30 for the paths", "known_error": "In our tests on 21 barriers of charged defects in insulators, nearly all of them vacancies, HSE06 missed the measured one by 0.16 eV on average and was too low in 17, where r²SCAN missed by 0.13 eV; none of those tests was on a magnet."}, "notes": ["The barrier is the least energy, above the lowest form of one isolated vacancy, at which the hops that were found join into an endless path. The energy to make the vacancy, its binding to other defects, and zero-point motion are left out.", "The supercell has 48 atoms and repeats every 9.5 Å, with the crystal's lattice held. The vacancy is made by removing Ba²⁺, against a uniform background charge, so no polaron goes with it. The lattice is r²SCAN's, and HSE06's own could give another barrier. The potential has no notion of charge, so its own energies may be those of another charge.", "The potential's own figures come from structures that the learned potential PET-OMat relaxed and DFT didn't. The potential was trained on PBE, and has no notion of charge.", "HSE06 samples the supercell's whole zone with a mesh of 9 k-points.", "The search follows a limited number of forms and hops, and can miss a lower path.", "Fixed settings of the search for hops, unless a run says otherwise: BFGS relaxes the defect's forms to 0.015 eV/Å or for 150 steps, whichever comes first. Each hop is first relaxed halfway along, in up to 5 of the roomiest ways past the atoms in between. Only hops that may bear on a barrier, and a few more, get a band, by one of those ways. Another way gets one only if its middle lies below that band's top, so a lower way can be missed. A band starts with 5 to 9 images between its ends, and has springs of 1 eV/Å² and the improved tangent. FIRE moves it to 0.3 eV/Å or for 25 steps, and then, with its top image climbing and looser limits for the others, to 0.04 eV/Å or for 80 steps. A band that passes a resting place is split there. A top image that hasn't settled is then moved on its own, by BFGS. A hop is given up if its ends relax to other places, if over 0.12 eV/Å is left on its top image, or if an atom jumps over 2.2 Å between images. In a larger cell BFGS relaxes each form and saddle to 0.01 eV/Å or for 110 steps, with a saddle kept from moving along its unstable mode, or along its band if none is found. It counts as lost there if its fastest atom's distance to one of its 4 nearest neighbours changes by over 0.3 Å. Any band still running 120 minutes into the search is stopped, and so is any relaxation at 180 minutes.", "Fixed settings of the denser bands in PET-OMat: up to 12 hops that still have no saddle, and may decide the easiest path or the barrier that was asked for, get such bands from two starts, and keep the lower. Those have 7 to 35 images between their ends, whatever number the run has set, and springs of 5 eV/Å². FIRE moves them whole for up to 250 steps, and only then do their top images climb, by BFGS. They are given up 220 minutes into the search, and in this potential the search's other two limits on time are 180 minutes longer than usual.", "Fixed settings of DFT's correction of a hop: it takes up to 10 quasi-Newton steps, which start from the potential's force constants and move no atom over 0.2 Å. They end once the next is predicted to change the energy by under 0.02 eV, or 0.06 after the last that is allowed, and that change is added. A saddle whose first forces reach 0.15 eV/Å (rms) is also tested by a step off it, if any step is left. HSE06 takes its own such steps after the semilocal functional's, from that one's geometry and force constants wherever it has settled the cell.", "The values leave out spin–orbit coupling.", "The remaining notes are on the crystal's structure and ground state.", "The magnetic orders were compared without spin–orbit coupling, which is strong on Ta, and can change which is lowest.", "r²SCAN can choose the wrong magnetic order, or give one to a crystal that really has none."], "caution": "Some of these results are doubtful; see the notes after them.", "structure": {"cell": {"a": 8.424, "b": 5.249, "c": 7.971, "beta": 95.15}, "sites": [["Ba", "2a", 0, 0, 0], ["Ta", "2c", 0, 0, 0.5], ["P", "4i", 0.3655, 0, 0.7171], ["O", "4i", 0.2272, 0, 0.5753], ["O", "4i", 0.311, 0, 0.8924], ["O", "8j", 0.035, 0.2579, 0.3076]], "relaxed_in": "r²SCAN", "starting_structure": "a calculated one from the Alexandria database"}, "values": {"barrier_eV": 1.73, "path_crosses_the_crystal": "in the ab plane", "hops_calculated_in_DFT": [{"between": "two Ba sites", "length_Å": 4.96, "direction": "along ⟨110⟩", "saddle_above_the_lowest_form_eV": 1.73}], "neighbours_of_the_moving_ion": {"at_the_limiting_saddle": "4 O at 2.49 to 2.82 Å, 2 more O at 3.07 Å and 2 P at 3.13 Å", "nearest_other_atom_there": "O at 3.66 Å", "nearest_O_there_had_they_not_moved": "1.67 to 3.18 Å", "nearest_O_when_it_is_on_its_lattice_site": "10 at 2.79 to 3.15 Å"}, "by_the_learned_potential_alone": {"barrier_without_size_correction_eV": 1.81, "energies_along_the_limiting_hop_without_size_correction_eV": [0.0, 0.19, 0.65, 1.21, 1.63, 1.81, 1.65, 1.26, 0.71, 0.21, 0.0], "limiting_hop_bows_by_Å": 0.2}}, "ground_state": {"method": "r²SCAN", "program": "dft", "energy_above_hull_meV_per_atom": 72, "magnetic_order": "antiferromagnetic"}, "notes_on_the_results": {"notes": ["The barrier isn't corrected for the strain between the defect and its periodic copies, which is often worth 0.1 eV. The potential's correction, from a cell of 288 atoms (16.9 Å), wasn't applied, since not every form and saddle could be followed into that cell. By a sum over point charges, the charge's interaction with its copies makes the barrier too high by about 2.6 eV divided by the static permittivity, which wasn't calculated.", "For comparison, r²SCAN by the DFT code puts the limiting saddle 1.77 eV above the same form of the vacancy, in the same supercell, where HSE06 has 1.73.", "The supercell's net moment is 0.0 μB with the vacancy at rest, and 0.0 at the saddle. Each was started from one pattern of spins, and other states of the spins or orbitals, which weren't searched, could shift the barrier.", "On the vacancy as r²SCAN had relaxed it, HSE06 found forces of 0.18 eV/Å (rms), and took 1 step, which moved atoms by up to 0.06 Å. On the saddle as r²SCAN had relaxed it, HSE06 found forces of 0.18 eV/Å (rms), and took 1 step, which moved atoms by up to 0.07 Å.", "Of 2 candidate hops, the potential has a finished band for 1. Those with no finished band include one of 5.25 Å along b, whose roughly relaxed middle lies at 2.79 eV.", "To the potential this lattice is squeezed, with a mean pressure of 2.2 GPa, which can shift its own values. PET-OMat takes no spins as input, and learned mostly from parallel ones.", "In the supercell the potential has 1.81 eV for the saddle that limits its own easiest path, and on the same structures, with no atom moved, a second potential, MACE-MPA-0, has 1.82 eV.", "The remaining notes are on the crystal's structure and ground state.", "Without a U, the gap in r²SCAN of a compound with moments on an open d shell can be several times too narrow."]}, "run_times": {"this_property": ["PBEsol+U single point, 2 runs (24 atoms, 12 k-points, spin-polarised): 11 to 16 s each on 4 vCPUs.", "PBEsol+U search for the lowest filling of the orbitals (24 atoms, 12 k-points, spin-polarised, light settings): 73 s on 4 vCPUs (Intel Xeon).", "HSE06 single point, 7 runs (spin-polarised): from 30 s (24 atoms, 16 k-points) to 3.0 min (47 atoms, 9 k-points, charged cell) on 16 vCPUs, summing to 13 min.", "r²SCAN single point (24 atoms, 16 k-points, spin-polarised): 15 s on 4 vCPUs (AMD EPYC).", "r²SCAN single point, 8 runs (47 atoms, 9 k-points, spin-polarised, charged cell): 15 to 50 s each on 16 vCPUs, summing to 3.6 min.", "The learned potential PET-OMat, relaxations and nudged elastic bands for a vacancy's hops, then single points of the smaller cell in MACE-MPA-0 (47 atoms, at least 1 path, minima and saddles relaxed again with 287 atoms): 3.2 min on 16 vCPUs (Intel Xeon).", "The learned potential PET-OMat, finite-difference Hessian to precondition DFT's steps, 2 runs (47 atoms): 22 to 28 s each on 4 vCPUs (Intel Xeon).", "Together these used 5.6 vCPU-hours."]}}